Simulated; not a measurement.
{"formula": "MgBeO2", "space_group": "Pna2_1", "property": "point defect", "of": {"defect": "Al on Be's site"}, "method": {"name": "HSE06 supercell at one k-point, with the atoms held where r²SCAN left them after a search in PBEsol, and corrected for its size", "program": "VASP 6.6.1, with our DFT code for the band gap and the permittivities, and pydefect 0.10.1 for the correction"}, "notes": ["Charges from +1 to −1 were calculated, in a supercell of 128 atoms whose images lie 11.1 Å apart. There, at one mean-value k-point, away from Γ, VASP relaxed eleven defect structures with PBEsol, and then, with r²SCAN, the best at each charge that the defect held. A relaxation stops, often at its first step in the second functional, once it is predicted to gain under 4 meV more in the first or 8 meV in the second, and that gain is counted. One that runs out of steps may have up to 50 meV left. The size correction (after Kumagai and Oba) uses a static permittivity of 6.5 to 7.8 by axis.", "Only the nearest neighbours are listed, so longer bonds may be left out.", "The remaining notes are on the crystal's structure and ground state.", "The gap in r²SCAN is typically 20 to 30% too narrow, by our tests."], "caution": "Some of these results are doubtful; see the notes after them.", "values": {"host_band_gap_eV": 6.55, "stable_charges": [1, 0], "further_charges_may_be_stable": true, "transition_levels": [{"charges": "+1/0", "above_valence_band_eV": null, "below_conduction_band_eV": null}]}, "structure": {"cell": {"a": 5.135, "b": 6.017, "c": 4.679}, "sites": [["Mg", "4a", 0.099, 0.1213, 0], ["Be", "4a", 0.0703, 0.6247, 0.0152], ["O", "4a", 0.0468, 0.5982, 0.3634], ["O", "4a", 0.1083, 0.1504, 0.4261]], "relaxed_in": "r²SCAN", "starting_structure": "a calculated one from the Alexandria database"}, "ground_state": {"method": "r²SCAN", "program": "our DFT code", "energy_above_hull_meV_per_atom": 103, "magnetic_order": "none"}, "notes_on_the_results": {"notes": ["VASP then ran HSE06 on three of the defect's structures and on the perfect cell, with the atoms held. Those are the states that were stable in r²SCAN or might become so, and the hybrid hasn't tested any other charge. The valence-band top is the perfect cell's highest level, moved by r²SCAN's step from its k-point to the true top, and the gap of 6.6 eV is HSE06's by our DFT code.", "As the Fermi level rises through the gap, the defect's charge goes from +1 to 0. (+1/0) isn't settled: at a charge of 0, the search for a trapped electron found only one that has at most a quarter of its orbital on any one atom, and whose depth this method can't give. Such a carrier can still be a small polaron that one atom shares with its neighbours. By r²SCAN or r²SCAN+rVV10, with the self-interaction taken out, most that we examined had over two thirds of their orbital on seven atoms. It isn't known whether the defect can turn negative.", "Counting from the valence-band top, the study from r²SCAN's energies, in the same gap, has (+1/0) not settled.", "At a charge of +1, it has 4 O at 1.74 Å, where Be had 4 O at 1.63 to 1.71 Å.", "In HSE06 some of the charge is in a band at a charge of 0, so that state is left out.", "These further numbers aren't settled. A state at a charge of 0 isn't counted, since some of the charge is in a band. If it is counted, then by HSE06's own states, at +1, 0 and −1, (+1/0) lies 0.05 eV inside the conduction band. The energy of an electron in a wide orbital depends on the cell. At its one k-point, the perfect crystal's lowest empty level lies 0.54 eV above the conduction-band bottom, and the electron gains up to 0.11 eV by exchange with itself.", "HSE06 often makes so wide a gap too narrow, by a few tenths of an eV or, in the widest, by over 2 eV, so levels may lie further from one edge or both than is given, and one just inside the true gap may be missed."], "on_the_method": {"known_error": "Twenty donors' levels were 0.13 eV from measured ones on average, but the eight deeper than 0.1 eV were 0.3 off and the worst 1.2."}}, "run_times": {"this_property": ["Our DFT code, r²SCAN single point (16 atoms, 72 k-points): 13 s on 4 vCPUs (Intel Xeon).", "Our DFT code, HSE06 single point with band energies (16 atoms, 36 k-points, bands at 1 k-point): 20 s on 16 vCPUs (Intel Xeon).", "Our DFT code, r²SCAN single point with band energies (16 atoms, 180 k-points, bands at 4 k-points): 17 s on 4 vCPUs (Intel Xeon).", "Our DFT code, r²SCAN DFPT Γ-point phonons, permittivity and Born charges with their ground state (16 atoms, 72 k-points, further k-points of its own for the field's response): 23 s on 16 vCPUs (AMD EPYC).", "pydefect, finite-size charge corrections, 15 runs: 2 to 3 s each on 4 vCPUs, summing to 35 s.", "Its runs, timed or not, include those on the perfect crystal, and the semilocal search for the defect's structures."]}}